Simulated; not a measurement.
{"formula": "WFe2Ir", "space_group": "I-4m2", "property": "Mössbauer parameters", "of": {"nucleus": "193Ir"}, "method": {"name": "r²SCAN", "program": "dft", "known_error": "These runs use the DFT code's usual PAW data, as the ground state did."}, "notes": ["The hyperfine field rests on the calculated magnetic order, leaves out its orbital and dipolar parts, which can be as large, and isn't given as a value. It has hardly been tested at this nucleus, and may be several times off.", "Spin–orbit coupling is left out, which can move the gradients at and beside W and Ir. In our tests it moved some heavy elements' by next to nothing, and Bi's in Bi₂Se₃ by over half.", "The gradients are those of the magnetic state, whose order, uneven filling of the orbitals or slight distortion can give a site a gradient or an asymmetry that the structure's symmetry forbids.", "The remaining notes are on the crystal's structure and ground state.", "r²SCAN puts the magnetic metals Cr, Fe and Co too low in energy beside many of their compounds, so one that has been made can seem unstable, most of all where that element is among its competing phases.", "r²SCAN can give a metal moments that are too large, or that the real one lacks, and can choose the wrong order."], "values": {"sites": {"Ir": {"isomer_shift_mm_per_s": 1.22, "quadrupole_splitting_mm_per_s": -0.85, "Vzz_1e21_V_per_m2": -5.49, "asymmetry": 0, "Vzz_axis": "along c", "contact_hyperfine_field_T": null}}}, "structure": {"cell": {"a": 3.724, "c": 7.701}, "sites": [["W", "2a", 0, 0, 0], ["Fe", "2b", 0, 0, 0.5], ["Fe", "2c", 0, 0.5, 0.25], ["Ir", "2d", 0, 0.5, 0.75]], "relaxed_in": "r²SCAN", "starting_structure": "a calculated one from the Alexandria database"}, "ground_state": {"method": "r²SCAN", "program": "dft", "energy_above_hull_meV_per_atom": 152, "magnetic_order": "ferromagnetic"}, "notes_on_the_results": {"notes": ["The parameters are for atoms at rest. Velocities are for the γ ray of 73 keV. The splitting has the sign of eQVzz, for the ground level's tabulated quadrupole moment Q of +751 mb (Stone, IAEA, INDC(NDS)-0833, 2021).", "At Ir the calculation gives a contact hyperfine field of −67.5 T, counted as positive along the crystal's net spin moment.", "By Löwdin's projections in the DFT code, Ir's d orbitals hold 7.98 electrons, and dxy + dx²−y² − (dxz + dyz)/2 − dz² is +0.04, with z along the axis of Vzz. These counts move charge from anions to cations, so they compare only between sites with like neighbours, and to about 0.03 electron. A positive imbalance makes Vzz more positive, but uneven p orbitals, which aren't counted, often outweigh it.", "The isomer shift is against Ir metal, from the density at the nucleus by a straight line that is fitted to the measured shifts of 7 sites. So few sites make the known error itself unsure, and five of them are complex ions, which we calculated in salts of our own choice."]}, "run_times": {"this_property": ["r²SCAN single point with electric field gradients (4 atoms, 18,000 k-points, spin-polarised): 1.9 min on 16 vCPUs (Intel Xeon).", "r²SCAN single point with electric field gradients on a coarser k-mesh as a check (4 atoms, 7,776 k-points, spin-polarised): 5.1 min on 4 vCPUs (Intel Xeon).", "r²SCAN single point (4 atoms, 3,888 k-points, spin-polarised): 3.2 min on 4 vCPUs (Intel Xeon).", "Together these used 64 vCPU-minutes."]}}